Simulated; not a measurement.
{"formula": "Y2BiO2", "space_group": "I4/mmm", "property": "core-level shift in X-ray photoemission", "of": {"line": "O 1s", "reference": "IrO₂, in space group 136"}, "method": {"name": "r²SCAN without spin–orbit coupling, with a core electron lifted to the Fermi level on one atom in a supercell of 45 atoms, and the valence electrons relaxed (ΔSCF). Our own script subtracts the reference crystal's result", "program": "VASP 6.6.1", "known_error": "In our tests on 43 lines of metals it missed the measured shifts by 0.3 eV on average, and Pd's and Pt's in intermetallics were about 0.6 too high."}, "notes": ["A positive shift is a higher binding energy than the reference's. The initial-state part is from the level's depth in the ground state, and the screening part is positive where the hole is screened less well than in the reference. Satellites, vibrations and surfaces are left out.", "The level's depth is from the crystal's own cell, and the screening part from two runs of the supercell with the same settings, with the hole and without. There the hole's atom is a species of its own, and the others may have softer PAW files.", "The reference was calculated at its measured structure."], "values": {"binding_energy_from_the_fermi_level_eV": 530.02, "binding_energy_shift_eV": 0.02, "initial_state_part_eV": -1.11, "screening_part_eV": 1.13, "counted_from": "the Fermi level", "reference_counted_from": "the Fermi level"}, "structure": {"cell": {"a": 3.869, "c": 13.491}, "sites": [["Y", "4e", 0, 0, 0.3314], ["Bi", "2a", 0, 0, 0], ["O", "4d", 0, 0.5, 0.25]], "relaxed_in": "r²SCAN", "starting_structure": "a calculated one from the Materials Project"}, "ground_state": {"method": "r²SCAN", "program": "our DFT code", "energy_above_hull_meV_per_atom": 0, "magnetic_order": "none"}, "run_times": {"this_property": ["VASP, r²SCAN ground state with its core levels, 2 runs: 46 s (5 atoms, 972 k-points) and 61 s (6 atoms, 1,408 k-points) on 16 vCPUs (AMD EPYC).", "VASP, r²SCAN ΔSCF core-level binding energy from a ground state and a core-hole run, 2 runs: 4.6 min (45 atoms, 3×3×3 k-mesh) and 15 min (48 atoms, 75 k-points) on 16 vCPUs.", "Together these used 5.6 vCPU-hours.", "Its runs, timed or not, include those on its reference."]}}